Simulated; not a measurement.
{"formula": "Sc3CoSb2", "space_group": "Pnma", "property": "magnetic ground state among collinear orders", "method": {"name": "r²SCAN", "program": "dft", "known_error": "On metals of V to Ni other than oxides and halides in our tests, it told rightly whether a magnet has a net moment or is an antiferromagnet in 82 of 96, made strong magnets' net moments 14% too large on average, and gave moments to 13 of 22 that have no magnetic order. Its competing phases and elements may have used any of our builds. Put on one zero, their energies agreed within 0.13 meV per atom in nine of ten, but about one magnetic run in fifty ended in another state."}, "notes": ["The moments are spins alone, and a site's is that within a sphere whose radius is about 0.4 of its atom's shortest bond.", "A label such as Sc1 counts that element's sites, in the structure's order.", "r²SCAN puts the magnetic metals Cr, Fe and Co too low in energy beside many of their compounds, so one that has been made can seem unstable, most of all where that element is among its competing phases.", "Plain r²SCAN's moments in the antiferromagnetic metals that we tested were about right where the measured ones are large, but 1 to 2 μB too high where those are about 2 μB or less. Plain r²SCAN also gives moments, small or large, to many metals that have no magnetic order."], "caution": "Some of these results are doubtful; see the notes after them.", "structure": {"cell": {"a": 11.217, "b": 4.118, "c": 11.06}, "sites": [["Sc", "4c", 0.0606, 0.25, 0.1257], ["Sc", "4c", 0.2392, 0.25, 0.7885], ["Sc", "4c", 0.382, 0.25, 0.0465], ["Co", "4c", 0.1279, 0.25, 0.3519], ["Sb", "4c", 0.3093, 0.25, 0.4913], ["Sb", "4c", 0.4981, 0.25, 0.8068]], "relaxed_in": "r²SCAN", "starting_structure": "a calculated one from the Alexandria database"}, "values": {"magnetic_order": "antiferromagnetic", "kind_of_order_is_decided_in_this_method": true, "net_moment_μB_per_formula_unit": 0.0, "site_moments_μB": {"Sc1": [0.05, -0.05], "Sc2": [0.09, -0.09], "Sc3": [0.24, -0.24], "Co": [0.72, -0.72]}, "with_spin_orbit": {"sizes_of_spin_moments_μB": {"Sc": {"from": 0.05, "to": 0.25}, "Co": 0.72}}, "without_it_on_the_same_k_points": {"sizes_of_spin_moments_μB": {"Sc": {"from": 0.05, "to": 0.25}, "Co": 0.72}}, "list_of_orders": [{"order": "the ground state's order (spins opposed in none of the Co–Co pairs at 4.11 Å, none at 4.83 Å and all at 6.03 Å)", "energy_meV_per_magnetic_atom": -6.0}, {"order": "spins opposed in none of the Co–Co pairs at 4.11 Å, none at 4.83 Å and half at 6.03 Å", "energy_meV_per_magnetic_atom": -4.5}, {"order": "parallel spins on Co (0.5 μB on Co)", "energy_meV_per_magnetic_atom": 0}, {"order": "spins opposed in all of the Co–Co pairs at 4.11 Å, half at 4.83 Å and all at 6.03 Å (0.4 μB on Co)", "energy_meV_per_magnetic_atom": 0.8}]}, "ground_state": {"method": "r²SCAN", "program": "dft", "energy_above_hull_meV_per_atom": 55}, "notes_on_the_results": {"notes": ["The values with spin–orbit coupling rest on a further run, with no atom moved and the spins started along c. All the others leave it out. A first run with the coupling lost most or all of the spin moments, or their order, so the values with it are from a repeat, which started from larger moments and ended lower in energy.", "By their coarse meshes of k-points, the list's energies can be several meV off.", "Spins are parallel out to 4.82 Å, and opposed in all of the Co–Co pairs at 6.04 Å and in all at 6.51 Å. The spins form (100) layers 2.9 Å apart, two up and two down. DFT often gives a metal weak moments that the real one lacks, so this one's may not be real.", "This is the lowest state found from 11 collinear starts. The list's distances and energies, per Co, are from rougher runs with fewer k-points, on the structure relaxed from parallel spins. With the two compared states relaxed and with the full k-points, this state lies 6.4 meV per Co below the state whose large Co spins are parallel. The list leaves out further states, from +1.4 up."]}}